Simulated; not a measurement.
{"formula": "NaBaVO4", "space_group": "Cmcm", "property": "spin–orbit splittings at the band edges", "method": {"name": "r²SCAN with spin–orbit coupling", "program": "dft", "known_error": "In our tests on 11 semiconductors with no atom heavier than tellurium, r²SCAN's split-off energies were typically 5% under the measured ones (in Carrier and Wei, arXiv:cond-mat/0403409), while its gaps are usually too narrow, and its spin splittings have had only one test against measurement (Sakano et al., arXiv:1205.3005)."}, "notes": ["The bands, and so the gap, were made self-consistent with spin–orbit coupling, with no atom moved.", "The crystal has an inversion, which with time reversal keeps every level twofold, so no band's spins are split.", "The remaining notes are on the crystal's structure and ground state.", "In a chromate or an alkali metal's vanadate, the gap in r²SCAN can be too wide, as four were by 15 to 23% in our tests."], "structure": {"cell": {"a": 6.365, "b": 9.853, "c": 7.632}, "sites": [["Na", "4c", 0, 0.3327, 0.25], ["Ba", "4a", 0, 0, 0], ["V", "4c", 0, 0.6377, 0.25], ["O", "8f", 0, 0.2666, 0.5648], ["O", "8g", 0.2174, 0.5318, 0.25]], "relaxed_in": "r²SCAN", "starting_structure": "a calculated one from the Open Quantum Materials Database"}, "values": {"r²SCAN_gap_without_the_coupling_eV": 3.8, "r²SCAN_gap_with_the_coupling_eV": 3.79, "valence_top_at": "Γ", "conduction_bottom_at": "Γ", "valence_spin_splitting_meV": 0, "valence_spin_splitting_coefficient_α_eV_Å": 0, "conduction_spin_splitting_meV": 0, "conduction_spin_splitting_coefficient_α_eV_Å": 0}, "ground_state": {"method": "r²SCAN", "program": "dft", "energy_above_hull_meV_per_atom": 80, "magnetic_order": "none"}, "notes_on_the_results": {"notes": ["Without the coupling, neither edge is a threefold level that lies clear of the other bands, so no split-off energy is given."]}, "run_times": {"this_property": ["r²SCAN+SOC single point with band energies (14 atoms, 48 k-points, with a search for the band edges over many further k-points): 8 s on 16 vCPUs (Intel Xeon)."]}}